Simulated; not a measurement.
{"material": "TiSi on 6H-SiC(000-1)", "family": "contacts to silicon carbide", "design": {"semiconductor": "6H-SiC", "face": "(000-1)", "contact": "TiSi"}, "name": "TiSi on 6H-SiC(000-1)", "semiconductor": "6H-SiC", "semiconductor_face": "(000-1)", "contact": "TiSi", "contact_structure": "FeB type", "contact_space_group": "Pnma", "spin": "none, so any magnetic order is left out", "terminating_element": null, "segregated_element": null, "method": "Periodic cells of alternating semiconductor and contact, each with two interfaces and its own orientation of the contact, which takes the strain. The learned potential PET-MAD chose each cell's endings and arrangement. Our DFT code then relaxed all but the semiconductor's middle in r²SCAN (PAW, 480 eV). A barrier joins r²SCAN's Fermi level to the bulk's HSE06 band edges through the electrostatic potential in that middle, with spin–orbit coupling in the valence edge. It is the named face's, and the interface energy is the mean of that face's and the opposite one's. The interface energy is against the bulk semiconductor and the strained contact, whose strain energy is the learned potential's, at the chemical potentials given, which are in the middle of any range that is left free, and against the pure element for any added atoms. That with no reservoir has each cell at the potentials that favour it least, of those that the two crystals allow. A relaxation has settled once its forces are under 0.12 eV/Å and the next step promises under 0.03 eV, or once they are under 0.35 eV/Å and two steps have gained under 0.03 eV.", "check_against_measurements": {"summary": "This method failed its comparison with measurements on such contacts. Against 8 published barriers of cleanly laid or reacted contacts on bare 6H-SiC, it was 0.39 eV off (root mean square), and 0.18 eV too high on average. Seven more, on oxygen-covered 3C-SiC, were 0.71 eV too low. Over all 15, the difference between two contacts was 0.51 eV off, which is worse than the 0.41 eV of predicting none, and had the right sign in only 12 of 23 pairs that differ by 0.2 eV or more. Most compounds, and interface energies, are unchecked. The calculated gaps are 0.11 to 0.14 eV under the measured ones in Hara's thesis (Kyoto University). So these values are this method's, and aren't known to be a real contact's.", "properties": {}}, "notes": ["with one cell, the barrier is that of the arrangement found, and another search could give a different one", "on this polar face the barrier is rough, as the potential's slope in the semiconductor's middle is followed in a straight line to the face", "every interface is clean and at 0 K; the search lets the outer 3 to 4 Å of each crystal mix, which for a reactive metal can take up most or all of the contact, as that may be only 11 Å thick", "the search is short and can miss the lowest arrangement, and the barriers have no image lowering or band bending", "the k-mesh is shifted to leave out the zone's centre, so states at a band's very edge aren't sampled; a negative barrier means that the Fermi level lies in the band, and its size is rough", "VASP supplied the band edges' small steps from the k-mesh to the true extrema, and the spin–orbit shift", "the search could add or remove outer atoms, so the element that meets the contact needn't be the one that usually ends this face"], "electron_barrier_eV": 1.02, "hole_barrier_eV": 1.89, "hse06_band_gap_eV": 2.91, "interface_energy_J_per_m2": 1.87, "interface_energy_with_no_reservoir_J_per_m2": 1.87, "values_are": "means over the cells", "cells_without_a_result": 0, "barrier_standard_error_eV": 0.27, "barrier_standard_error_is": "from the 0.27 eV by which such a contact's cells usually scatter", "chemical_potentials_against_the_elements_eV": {"Si": -0.36, "C": -0.36, "Ti": -1.25}, "cells": [{"contact_face": "(010)", "contact_strains_percent": [6.8, -5.4], "area_angstrom2": 32.8, "formula": "C36Si52Ti16", "electron_barrier_eV": 1.02, "hole_barrier_eV": 1.89, "interface_energy_J_per_m2": 1.87, "rough_electron_barrier_at_the_opposite_face_eV": 0.92, "k_mesh": [6, 4, 1], "largest_force_eV_per_angstrom": 0.111, "relaxation_settled": true, "thickest_mixed_layer_angstrom": 0.0, "contact_atoms": 32, "contact_atoms_over_3.6_angstrom_from_the_semiconductors": 24, "structure_from_the_learned_potential": {"lattice_angstrom": [[4.615, 2.664, 0.0], [-3.077, 5.329, 0.0], [-0.505, 1.426, 37.611]], "species": ["Ti", "Ti", "Si", "Si", "Ti", "Si", "Si", "Ti", "Si", "Si", "Si", "Si", "C", "C", "C", "C", "Si", "Si", "Si", "Si", "C", "C", "C", "C", "Si", "Si", "Si", "Si", "C", "C", "C", "C", "Si", "Si", "Si", "Si", "C", "C", "C", "C", "Si", "Si", "Si", "Si", "C", "C", "C", "C", "Si", "Si", "Si", "Si", "C", "C", "C", "C", "Si", "Si", "Si", "Si", "C", "C", "C", "C", "Si", "Si", "Si", "Si", "C", "C", "C", "C", "Si", "Si", "Si", "Si", "C", "C", "C", "C", "Ti", "Si", "Si", "Ti", "Si", "Si", "Ti", "Ti", "Ti", "Ti", "Si", "Si", "Ti", "Si", "Si", "Ti", "Ti", "Ti", "Si", "Si", "Ti", "Si", "Si", "Ti"], "cartesian_positions_angstrom": [[-1.063, 6.081, -14.459], [-0.697, 2.758, -14.448], [3.898, 2.682, -14.424], [1.289, 4.793, -14.422], [2.214, 3.243, -12.671], [0.326, 1.27, -12.611], [-0.339, 4.484, -12.563], [1.616, 6.468, -12.492], [3.033, 1.806, -10.442], [1.49, 4.439, -10.423], [-1.478, 4.456, -10.362], [0.03, 1.756, -10.332], [1.534, 6.24, -9.865], [3.059, 3.574, -9.786], [-1.51, 6.209, -9.715], [0.009, 3.527, -9.708], [1.535, 6.227, -7.909], [3.062, 3.559, -7.876], [-1.529, 6.217, -7.847], [0.006, 3.546, -7.84], [4.608, 2.665, -7.268], [3.064, 5.336, -7.26], [0.015, 5.331, -7.253], [1.544, 2.661, -7.233], [-1.542, 2.667, -5.353], [0.009, 5.331, -5.35], [-0.002, -0.001, -5.356], [1.542, 2.664, -5.342], [1.54, 6.22, -4.721], [1.54, 0.884, -4.726], [3.079, 3.555, -4.723], [-0.0, 3.553, -4.725], [1.538, 6.217, -2.831], [1.538, 0.888, -2.831], [3.077, 3.553, -2.831], [0.0, 3.553, -2.831], [0.0, 7.105, -2.204], [0.0, 1.776, -2.204], [1.538, 4.441, -2.204], [-1.538, 4.441, -2.204], [0.0, 7.105, -0.317], [0.0, 1.776, -0.317], [1.538, 4.441, -0.317], [-1.538, 4.441, -0.317], [-1.538, 2.664, 0.307], [0.0, 5.329, 0.307], [0.0, 0.0, 0.307], [1.538, 2.664, 0.307], [-1.538, 2.664, 2.2], [0.0, 5.329, 2.2], [0.0, 0.0, 2.2], [1.538, 2.664, 2.2], [0.0, 7.105, 2.831], [0.0, 1.776, 2.831], [1.538, 4.441, 2.831], [-1.538, 4.441, 2.831], [-0.0, 7.103, 4.718], [0.001, 1.773, 4.717], [1.538, 4.441, 4.718], [-1.539, 4.438, 4.716], [1.537, 6.217, 5.349], [1.539, 0.883, 5.349], [3.077, 3.552, 5.346], [-0.0, 3.55, 5.347], [3.082, 3.553, 7.229], [-0.004, 3.552, 7.231], [-1.538, 6.204, 7.234], [1.534, 6.219, 7.236], [1.54, 2.656, 7.84], [3.07, 5.33, 7.861], [0.004, 5.321, 7.868], [-0.003, 0.0, 7.871], [1.527, 2.647, 9.708], [-1.53, 2.657, 9.754], [0.029, 5.326, 9.771], [0.01, 0.027, 9.775], [3.051, 3.541, 10.388], [1.571, 6.257, 10.409], [0.023, 3.519, 10.415], [-1.521, 6.192, 10.421], [-1.139, 4.248, 12.145], [3.324, 4.039, 12.24], [0.914, 6.22, 12.247], [1.462, 2.138, 12.283], [-0.267, 2.704, 14.059], [-0.748, 5.908, 14.081], [1.628, 4.623, 14.092], [4.313, 2.628, 14.105], [-1.203, 4.171, 15.919], [1.5, 2.179, 15.884], [0.804, 6.192, 15.901], [3.371, 4.129, 15.898], [1.624, 4.622, 17.717], [-0.235, 2.678, 17.72], [-0.76, 5.946, 17.719], [4.316, 2.628, 17.719], [-1.198, 4.174, 19.526], [1.505, 2.183, 19.541], [0.808, 6.191, 19.533], [3.365, 4.126, 19.535], [1.626, 4.624, 21.362], [-0.248, 2.685, 21.356], [-0.751, 5.934, 21.349], [4.326, 2.63, 21.335]]}, "structure_relaxed_in_r2scan": {"lattice_angstrom": [[4.615, 2.664, 0.0], [-3.077, 5.329, 0.0], [-0.262, 1.44, 37.732]], "species": ["Ti", "Ti", "Si", "Si", "Ti", "Si", "Si", "Ti", "Si", "Si", "Si", "Si", "C", "C", "C", "C", "Si", "Si", "Si", "Si", "C", "C", "C", "C", "Si", "Si", "Si", "Si", "C", "C", "C", "C", "Si", "Si", "Si", "Si", "C", "C", "C", "C", "Si", "Si", "Si", "Si", "C", "C", "C", "C", "Si", "Si", "Si", "Si", "C", "C", "C", "C", "Si", "Si", "Si", "Si", "C", "C", "C", "C", "Si", "Si", "Si", "Si", "C", "C", "C", "C", "Si", "Si", "Si", "Si", "C", "C", "C", "C", "Ti", "Si", "Si", "Ti", "Si", "Si", "Ti", "Ti", "Ti", "Ti", "Si", "Si", "Ti", "Si", "Si", "Ti", "Ti", "Ti", "Si", "Si", "Ti", "Si", "Si", "Ti"], "cartesian_positions_angstrom": [[-1.308, 6.072, -14.537], [-0.955, 2.709, -14.496], [3.702, 2.604, -14.503], [1.053, 4.769, -14.496], [1.918, 3.13, -12.812], [0.031, 1.192, -12.645], [-0.558, 4.5, -12.656], [1.428, 6.413, -12.515], [3.053, 1.857, -10.448], [1.594, 4.422, -10.455], [-1.425, 4.472, -10.383], [0.066, 1.753, -10.341], [1.575, 6.25, -9.898], [3.124, 3.588, -9.708], [-1.475, 6.218, -9.718], [0.066, 3.542, -9.735], [1.566, 6.234, -7.921], [3.104, 3.567, -7.848], [-1.493, 6.221, -7.852], [0.043, 3.554, -7.857], [4.65, 2.667, -7.254], [3.099, 5.351, -7.255], [0.049, 5.337, -7.254], [1.574, 2.667, -7.227], [-1.526, 2.676, -5.354], [0.028, 5.335, -5.353], [0.019, -0.001, -5.353], [1.558, 2.667, -5.343], [1.554, 6.222, -4.715], [1.556, 0.888, -4.722], [3.095, 3.559, -4.722], [0.014, 3.557, -4.722], [1.538, 6.217, -2.831], [1.538, 0.888, -2.831], [3.077, 3.553, -2.831], [0.0, 3.553, -2.831], [0.0, 7.105, -2.204], [0.0, 1.776, -2.204], [1.538, 4.441, -2.204], [-1.538, 4.441, -2.204], [0.0, 7.105, -0.317], [0.0, 1.776, -0.317], [1.538, 4.441, -0.317], [-1.538, 4.441, -0.317], [-1.538, 2.664, 0.307], [0.0, 5.329, 0.307], [0.0, 0.0, 0.307], [1.538, 2.664, 0.307], [-1.538, 2.664, 2.2], [0.0, 5.329, 2.2], [0.0, 0.0, 2.2], [1.538, 2.664, 2.2], [0.0, 7.105, 2.831], [0.0, 1.776, 2.831], [1.538, 4.441, 2.831], [-1.538, 4.441, 2.831], [-0.003, 7.111, 4.717], [-0.001, 1.781, 4.718], [1.536, 4.447, 4.718], [-1.541, 4.446, 4.717], [1.535, 6.226, 5.346], [1.537, 0.893, 5.348], [3.075, 3.56, 5.347], [-0.001, 3.559, 5.346], [3.076, 3.567, 7.232], [-0.006, 3.567, 7.232], [-1.542, 6.222, 7.237], [1.531, 6.235, 7.233], [1.537, 2.675, 7.85], [3.066, 5.348, 7.856], [0.002, 5.339, 7.86], [-0.007, 0.017, 7.869], [1.522, 2.684, 9.728], [-1.539, 2.681, 9.748], [0.01, 5.346, 9.76], [0.005, 0.045, 9.777], [3.061, 3.58, 10.384], [1.542, 6.266, 10.405], [-0.001, 3.55, 10.397], [-1.528, 6.222, 10.409], [-1.09, 4.207, 12.193], [3.324, 3.974, 12.251], [0.942, 6.174, 12.256], [1.445, 2.056, 12.319], [-0.271, 2.66, 14.077], [-0.72, 5.887, 14.1], [1.641, 4.575, 14.107], [4.342, 2.583, 14.111], [-1.196, 4.149, 15.926], [1.493, 2.149, 15.897], [0.819, 6.154, 15.93], [3.378, 4.082, 15.922], [1.629, 4.577, 17.742], [-0.239, 2.656, 17.746], [-0.763, 5.917, 17.748], [4.331, 2.592, 17.745], [-1.205, 4.151, 19.572], [1.504, 2.168, 19.581], [0.817, 6.149, 19.572], [3.369, 4.09, 19.573], [1.643, 4.59, 21.437], [-0.25, 2.66, 21.398], [-0.754, 5.914, 21.398], [4.354, 2.592, 21.367]]}}], "run_times": ["structure search with the learned potential PET-MAD, 2 runs (104 to 205 atoms): 755 to 904 s each on 16 vCPUs (AMD EPYC).", "r²SCAN relaxation in our DFT code (104 atoms): 175 s on 16 vCPUs (Intel Xeon).", "r²SCAN single point in our DFT code (104 atoms): 236 s on 16 vCPUs (Intel Xeon)."]}